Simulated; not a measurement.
{"formula": "Ca2MgZn16", "space_group": "R3m", "property": "relaxed structure and formation energy", "method": {"name": "r²SCAN", "program": "dft", "known_error": "On alloys and other crystals with few anions or none in our tests, it missed measured formation enthalpies by 0.05 eV per atom and volumes by 1.5% on average. Its competing phases and elements may have used any of our builds. Put on one zero, their energies agreed within 0.13 meV per atom in nine of ten, but about one magnetic run in fifty ended in another state."}, "notes": ["A learned potential took the relaxation's first steps, and DFT finished it. No distortion of lower symmetry was looked for, except any that an order of spins or orbitals brings, so the crystal may be unstable against one.", "The hull is built from a list of measured and predicted phases of these elements, in the same method. Most of those were relaxed by a learned potential and then loosely by DFT, which in a few left the potential's cell as it was.", "The states at the Fermi level are averaged over about 0.1 eV.", "A label such as Ca1 counts that element's sites, in the structure's order.", "The formation energy is relative to fcc Ca, hcp Mg and hcp Zn.", "Our list of phases has no other structure of this formula, so none was compared."], "values": {"formation_energy_eV_per_atom": -0.208, "energy_above_hull_meV_per_atom": 18, "cohesive_energy_eV_per_atom": 1.76, "band_gap_eV": 0.0, "states_at_fermi_level_per_eV_per_atom": 0.32, "unenhanced_sommerfeld_coefficient_mJ_per_K2_per_mol_of_atoms": 0.75, "density_g_per_cm3": 6.24, "volume_Å3_per_atom": 16.1, "magnetic_order": "none", "dimensions_of_bonding": 3, "is_polar": true, "nearest_neighbours_Å": {"Zn–Zn": 2.57, "Mg–Zn": 2.7, "Ca–Zn": 2.99}, "neighbours": {"Ca1": "19 Zn at 2.99 to 3.44 Å", "Ca2": "18 Zn (9 at 3.18, 6 at 3.39 and 3 at 3.49 Å) and 1 Mg at 3.25 Å", "Mg": "13 Zn at 2.70 to 2.94 Å and 1 Ca at 3.25 Å", "Zn1": "12 Zn (3 at 2.66, 3 at 2.79 and 6 at 3.06 Å), 1 Mg at 2.70 Å and 1 Ca at 2.99 Å", "Zn2": "8 Zn at 2.57 to 2.73 Å, 1 Mg at 2.89 Å and 3 Ca (1 at 3.17 and 2 at 3.39 Å) [distorted icosahedron]", "Zn3": "9 Zn at 2.57 to 2.66 Å, 1 Mg at 2.80 Å and 2 Ca at 3.44 and 3.49 Å [icosahedron]", "Zn4": "9 Zn at 2.57 to 2.79 Å and 3 Ca (1 at 3.18, 1 at 3.38 and 1 at 3.40 Å) [distorted icosahedron]", "Zn5": "9 Zn at 2.57 to 3.06 Å, 1 Mg at 2.94 Å and 2 Ca at 3.18 Å"}, "lowest_mixture_of_other_formulas": [{"formula": "Ca4MgZn43", "space_group": "C222", "share_of_atoms": 0.659, "formation_energy_eV_per_atom": -0.207, "structure_is_by_analogy": true}, {"formula": "CaMgZn5", "space_group": "Pnma", "share_of_atoms": 0.272, "formation_energy_eV_per_atom": -0.263, "structure_is_from": "Alexandria"}, {"formula": "CaZn5", "space_group": "P6/mmm", "share_of_atoms": 0.069, "formation_energy_eV_per_atom": -0.263, "structure_is_from": "the Materials Project"}], "energy_above_that_mixture_meV_per_atom": 18}, "structure": {"cell": {"a": 9.004, "c": 13.073}, "sites": [["Ca", "3a", 0, 0, 0], ["Ca", "3a", 0, 0, 0.3157], ["Mg", "3a", 0, 0, 0.5645], ["Zn", "3a", 0, 0, 0.7709], ["Zn", "9b", 0.1632, 0.8368, 0.1442], ["Zn", "9b", 0.1686, 0.8314, 0.4912], ["Zn", "9b", 0.17, 0.83, 0.8369], ["Zn", "18c", 0, 0.2975, 0.6579]], "relaxed_in": "r²SCAN", "before_relaxation": {"source": "a calculated one from the Alexandria database", "space_group": "R3m", "cell": {"a": 9.147, "c": 13.248}, "sites": [["Ca", "3a", 0, 0, 0], ["Ca", "3a", 0, 0, 0.3153], ["Mg", "3a", 0, 0, 0.5641], ["Zn", "3a", 0, 0, 0.7716], ["Zn", "9b", 0.1633, 0.8367, 0.1425], ["Zn", "9b", 0.1682, 0.8318, 0.4903], ["Zn", "9b", 0.1709, 0.8291, 0.8371], ["Zn", "18c", 0.0002, 0.2987, 0.6571]]}}, "notes_on_the_results": {"notes": ["The relaxed crystal is itself among the listed phases, one from Alexandria.", "No lower state came from starting with parallel spins."]}, "run_times": {"relaxation_and_ground_state": ["The learned potential PET-MAD, first guess at the structure, which DFT may not use (19 atoms): 11 s on 4 vCPUs (AMD EPYC).", "r²SCAN single point, 2 runs (19 atoms): 26 s (32 k-points, spin-polarised) and 26 s (112 k-points, light settings) on 4 vCPUs (AMD EPYC).", "r²SCAN single point, 3 runs (19 atoms): from 12 s (112 k-points, spin-polarised, light settings) to 19 s (400 k-points) on 16 vCPUs (AMD EPYC), summing to 45 s.", "r²SCAN relaxation, 2 runs (19 atoms, 4 steps): 18 s (175 k-points) and 28 s (400 k-points) on 16 vCPUs (AMD EPYC).", "r²SCAN single point with band energies (19 atoms, 175 k-points, bands at 98 k-points): 27 s on 16 vCPUs (AMD EPYC).", "Together these used 36 vCPU-minutes."]}}